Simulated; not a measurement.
{"material": "Pm-3m SrTiO₃(110), distorted by relaxation, on Fm-3m ZrN(100)", "what": "A dielectric film's permittivity, and the inverse capacitance of its ideal interface, calculated in r²SCAN+rVV10", "check_against_measurements": "The interface capacitance from this method failed its check against measurements, so it is only an ideal, abrupt interface's and shouldn't be taken for a real device's. On six measured capacitors it did worse than guessing, being about 60 m²/F too low for two of amorphous Al₂O₃, for which sapphire stood in, and from 7 too low to 9 too high for the others. The permittivities were far better than guessing, but also missed the bars that were set beforehand: the static one through a few crystals with soft modes, and the electronic one narrowly.", "cell": {"method": "Both lattices are from r²SCAN+rVV10 in VASP, and the electrode is strained to fit the film. This is the pair's smallest fit, whose faces needn't be those that would grow. The learned potential PET-MAD, with D3's dispersion, relaxed 32 placings and chose the endings and how the two lie. r²SCAN+rVV10 in our DFT code then relaxed the stack to 0.01 eV/Å, within any symmetry that it nearly had, and with the electrode's last 3 Å held where that potential left it. The DFT runs have no spin. It wasn't searched for unstable modes, and nothing tests whether the two would react.", "film": {"bulk_lattice_lengths_A": [3.902, 3.902, 3.902], "atoms": 120, "thickness_between_outer_atoms_A": 21.4, "plane_at_the_interface_before_relaxing": "3 O"}, "electrode": {"bulk_lattice_lengths_A": [4.58, 4.58, 4.58], "atoms": 60, "thickness_between_outer_atoms_A": 9.3, "plane_at_the_interface_before_relaxing": "6 Zr and 6 N", "strain_in_the_plane": "+4.3% and −1.6%"}, "shortest_distance_across": "2.02 Å, from the electrode's Zr to the film's O"}, "warnings": ["Some of these results are doubtful; see the notes after them."], "with_frozen_ions": {"method": "r²SCAN+rVV10, with electrons and then holes drawn in by a charged sheet over the film. The ions are frozen.", "program": "our DFT code", "no_value": "The gate changed the filling of the film's own levels by more than our limit, which is 2% of the added carriers, with both electrons and holes. That says nothing of a real stack's leakage, since this functional's gaps are too narrow and the levels may belong to the film's cut faces."}, "bulk_crystal": {"method": "The dielectric response of the film's bulk crystal in r²SCAN+rVV10, along the film's normal, at 0 K and in a fixed cell", "program": "our DFT code", "known_error": "Against measurements, the electronic value was 5% too high on average (41 crystals). The static one was a median of 5% off (43), but up to 60% too high where a mode is soft, and over three times too high in rutile.", "why_null": "The crystal has an unstable mode at 0 K, and so no static permittivity.", "pressure_at_this_lattice_GPa": -0.8, "static_permittivity": null, "electronic_permittivity": 5.65}, "structure": {"about": "As relaxed above. The first 120 atoms are the film's.", "cell_in_the_plane_A": [[3.902, 5.518], [-7.804, 5.518]], "symbols": "O Sr Ti O O O Sr Ti O O O Sr Ti O O O Sr Ti O O O Sr Ti O O O Sr Ti O O O Sr Ti O O O Sr Ti O O O Sr Ti O O O Sr Ti O O O Sr Ti O O O Sr Ti O O O Sr Ti O O O Sr Ti O O O Sr Ti O O O Sr Ti O O O Sr Ti O O O Sr Ti O O O Sr Ti O O O Sr Ti O O O Sr Ti O O O Sr Ti O O O Sr Ti O O O Sr Ti O O Zr N Zr N Zr N Zr N Zr N Zr N Zr N Zr N Zr N Zr N Zr N Zr N Zr N Zr N Zr N Zr N Zr N Zr N Zr N Zr N Zr N Zr N Zr N Zr N Zr N Zr N Zr N Zr N Zr N Zr N", "positions_A": "-1.97 7.19 38.54; -3.93 8.36 37.51; -1.97 5.79 37.49; -3.92 5.39 37.60; -1.97 9.47 36.30; -1.97 6.72 35.93; -3.93 5.58 34.71; -1.98 8.40 34.78; -3.92 8.28 34.76; -1.97 7.02 33.26; -5.88 4.26 33.49; -3.93 8.35 32.01; -1.97 5.61 32.00; -3.93 5.53 31.99; -5.88 4.08 30.69; -1.97 6.84 30.52; -3.93 5.56 29.26; -1.97 8.33 29.27; -3.93 8.30 29.22; -1.98 7.00 27.76; -5.88 4.23 27.91; -3.93 8.32 26.53; -1.97 5.57 26.52; -3.92 5.54 26.45; -5.88 4.09 25.13; -1.97 6.84 24.98; -3.92 5.54 23.78; -1.97 8.31 23.78; -3.92 8.28 23.68; -1.95 6.99 22.16; -5.89 4.23 22.36; -3.89 8.31 21.12; -1.98 5.55 20.98; -3.93 5.52 20.89; -2.02 9.36 19.62; -1.97 6.76 19.25; -3.95 5.40 18.24; -2.01 8.31 18.12; -4.00 7.85 17.54; -6.06 4.46 17.18; -5.88 7.19 38.54; -0.02 2.84 37.51; -5.88 5.79 37.49; -3.92 10.90 37.60; 1.93 3.95 36.30; -5.88 6.72 35.93; -0.02 0.06 34.71; 1.93 2.88 34.78; -0.02 2.76 34.76; -5.88 7.02 33.26; 1.93 4.26 33.49; -0.02 2.83 32.01; -5.88 5.61 32.00; -0.02 0.01 31.99; 1.93 4.08 30.69; -5.88 6.84 30.52; -0.02 0.04 29.26; 1.93 2.82 29.27; -0.02 2.78 29.22; -5.88 7.00 27.76; 1.93 4.23 27.91; -0.02 2.81 26.53; -5.88 5.57 26.52; -0.02 0.02 26.45; 1.92 4.09 25.13; -5.88 6.84 24.98; -0.02 0.02 23.79; 1.92 2.80 23.78; -0.03 2.76 23.66; -5.87 7.00 22.17; 1.92 4.25 22.37; -0.03 2.80 21.05; -5.87 5.57 21.01; -0.03 0.04 20.90; 2.12 3.89 19.65; -5.86 6.68 19.33; 3.82 5.50 18.38; 1.95 2.77 18.26; -0.04 2.54 18.14; 1.70 4.18 17.09; -1.97 1.67 38.54; -3.93 2.84 37.51; 1.93 5.79 37.49; -0.02 5.39 37.60; -1.97 3.95 36.30; 1.93 6.72 35.93; -0.02 5.58 34.71; -1.98 2.88 34.78; -0.02 8.28 34.76; -1.97 1.50 33.26; -1.97 4.26 33.49; -3.93 2.83 32.01; 1.93 5.61 32.00; -0.02 5.53 31.99; -1.97 4.08 30.69; -1.97 1.32 30.52; -0.02 5.56 29.26; -1.97 2.81 29.27; -3.93 2.78 29.22; -1.97 1.48 27.76; -1.98 4.24 27.91; -3.92 2.81 26.53; 1.93 5.57 26.52; -0.02 5.54 26.45; -1.97 4.09 25.14; -1.98 1.33 24.99; -0.03 5.54 23.79; -1.97 2.81 23.78; -3.93 2.78 23.68; -2.01 1.48 22.19; -1.96 4.25 22.38; -0.04 8.32 21.07; 1.92 5.58 21.02; -0.02 5.45 20.81; -2.09 3.95 19.69; 1.86 6.81 19.34; 0.07 5.62 18.25; -1.87 2.93 18.21; -0.04 8.20 17.60; -1.84 4.58 17.16; -6.15 4.59 6.18; -3.87 5.05 6.00; -3.87 5.05 8.36; -4.19 7.35 8.32; -6.14 4.60 10.59; -3.87 5.05 10.63; -3.88 5.06 12.90; -6.14 4.60 12.88; -6.14 4.66 15.18; -3.89 5.08 15.15; -3.54 2.75 6.18; -1.27 3.21 6.00; -1.27 3.21 8.36; -1.59 5.51 8.32; -3.55 2.74 10.60; -1.27 3.22 10.61; -1.31 3.21 12.86; -3.56 2.74 12.96; -3.60 2.66 15.28; -1.23 3.16 15.04; -0.94 0.91 6.18; -6.47 6.89 6.00; -6.47 6.89 8.36; 1.01 3.67 8.32; -0.95 0.92 10.60; -6.47 6.89 10.61; -6.43 6.92 12.88; -0.95 0.92 12.88; -0.93 0.94 15.02; -6.47 6.92 15.23; -4.19 7.35 6.18; -1.92 7.81 6.00; -1.92 7.81 8.36; -6.15 4.59 8.32; -4.20 7.35 10.62; -1.92 7.81 10.63; -1.92 7.79 12.91; -4.18 7.36 12.93; -4.16 7.45 15.19; -1.93 7.77 15.21; -1.59 5.51 6.18; 0.68 5.97 6.00; 0.68 5.97 8.36; -3.54 2.75 8.32; -1.60 5.51 10.60; 0.67 5.97 10.62; 0.65 5.97 12.89; -1.61 5.50 12.92; -1.64 5.38 15.21; 0.61 5.97 15.17; 1.01 3.67 6.18; -4.52 9.65 6.00; -4.52 9.65 8.36; -0.94 0.91 8.32; 1.01 3.67 10.59; -4.52 9.65 10.61; -4.49 9.64 12.84; 1.01 3.68 12.90; 1.03 3.69 15.17; -4.44 9.70 15.02"}, "notes_on_the_results": {"warnings": ["In the film's middle, bonds have changed by 0.07 Å rms and the spacing by +0.0%. So it is no longer quite the named crystal."]}, "run_times": ["structure search with the learned potential PET-MAD and D3 (180 atoms): 297 s on 16 vCPUs (Intel Xeon).", "r²SCAN+rVV10 relaxation of the stack in our DFT code (180 atoms): 1,036 s on 32 vCPUs (AMD EPYC).", "r²SCAN+rVV10 gating of the stack with frozen ions in our DFT code, 2 runs (180 atoms): 675 to 685 s each on 32 vCPUs (AMD EPYC).", "r²SCAN+rVV10 dielectric response of the bulk crystal in our DFT code (5 atoms): 20 s on 16 vCPUs (AMD EPYC)."]}